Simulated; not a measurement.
{"formula": "MnHP2O7", "space_group": "P2_1/c", "property": "band gap and magnetic moments under pressure", "method": {"name": "r²SCAN+U (U = 1.7 eV on Mn), from cells of slightly less and more volume with the shape and atoms relaxed, at 0 K", "program": "dft", "known_error": "In our tests of r²SCAN on nine mostly stiff crystals without moments, the gap's dE/d ln V was on average 1.0 eV from the measured one and its dE/dP 7 meV per GPa, though a soft crystal's error per GPa can be many times that, and those tests say nothing of a magnet's slopes."}, "notes": ["The remaining notes are on the crystal's structure and ground state.", "In our tests on oxides, the gap in r²SCAN with a U missed measured ones by 0.5 eV on average, and was about as often too wide as too narrow.", "r²SCAN+U can choose the wrong magnetic order, or give one to a crystal that really has none."], "caution": "Some of these results are doubtful; see the notes after them.", "values": {"gap_slope_with_pressure_meV_per_GPa": -3.3, "gap_slope_with_log_volume_eV": 0.11, "least_direct_gap_slope_with_log_volume_eV": 0.03, "log_moment_slope_with_log_volume": 0.04, "hydrostatic_bulk_modulus_GPa": 34.3}, "structure": {"cell": {"a": 4.943, "b": 12.65, "c": 8.598, "beta": 113.48}, "sites": [["Mn", "4e", 0.133, 0.1265, 0.0059], ["H", "4e", 0.4835, 0.1708, 0.609], ["P", "4e", 0.1777, 0.6762, 0.2415], ["P", "4e", 0.4024, 0.0377, 0.7516], ["O", "4e", 0.0762, 0.1499, 0.2084], ["O", "4e", 0.0915, 0.7486, 0.5929], ["O", "4e", 0.1904, 0.0999, 0.8035], ["O", "4e", 0.254, 0.5694, 0.1652], ["O", "4e", 0.3065, 0.5123, 0.5974], ["O", "4e", 0.4534, 0.0916, 0.6063], ["O", "4e", 0.4586, 0.709, 0.388]], "relaxed_in": "r²SCAN+U (U = 1.7 eV on Mn)", "starting_structure": "a measured one from the Crystallography Open Database"}, "ground_state": {"method": "r²SCAN+U", "program": "dft", "energy_above_hull_meV_per_atom": 0, "band_gap_eV": 2.16, "magnetic_order": "antiferromagnetic"}, "notes_on_the_results": {"notes": ["With 2% less and more volume (steps of 0.02 in ln V), and the shape and atoms relaxed, in the same magnetic order, the pressure changes by +0.75 and −0.62 GPa, which is a bulk modulus of 34.3 GPa. Each 1% of volume changes a by 0.30%, b by 0.10% and c by 0.53%, and the angles too.", "The r²SCAN+U gap changes by −4 meV when squeezed and by +1 meV when stretched, so dE/d ln V is 0.11 eV and dE/dP is −3.3 meV per GPa. The two sides differ, so that slope is rough.", "The least direct gap changes by −2 meV when squeezed and by −1 meV when stretched, so its dE/d ln V is 0.03 eV and its dE/dP is −0.8 meV per GPa. The two sides differ, so that slope is rough.", "The integral of the spin density's size, which is 0.38 μB per atom, changes by −0.09% when squeezed and by +0.08% when stretched, so d ln m/d ln V is 0.04.", "A slope of under 1 eV in the volume is within the method's error, so even its sign is unsure."]}, "run_times": {"this_property": ["r²SCAN+U relaxation in a fixed cell, 7 runs (88 atoms, 48 k-points, spin-polarised): from 98 s (2 steps) to 7.1 min (8 steps) on 16 vCPUs (AMD EPYC), summing to 29 min.", "r²SCAN+U single point with band energies, 3 runs (88 atoms, 48 k-points, spin-polarised): from 97 s to 2.1 min (both of those: bands at 24 k-points) on 16 vCPUs (AMD EPYC), summing to 5.5 min.", "Together these used 9.3 vCPU-hours."]}}